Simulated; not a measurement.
{"formula": "Ga3AlN4", "space_group": "P-43m", "property": "dielectric response", "method": {"name": "r²SCAN perturbation theory, at 0 K", "program": "dft", "known_error": "In our tests against measurements, in r²SCAN, electronic permittivities of main-group and closed-shell compounds were typically 4% too high (65 crystals), and static ones under 20 were 4% off (85, mostly measured at room temperature)."}, "notes": ["The indices and the reflectance, at normal incidence, hold well below the gap and above the vibrations, and the polarisability is by Clausius and Mossotti's relation.", "Tensors have x along a and y in the plane of a and b, and a Born tensor is that of the atom at its site's listed position, with a row for each direction of the field.", "The listed frequencies are harmonic, at Γ and transverse, with each degenerate set given once. Stability away from Γ wasn't calculated.", "The static permittivity is for a cell that keeps its shape, so it leaves out any part from a piezoelectric strain.", "The remaining notes are on the crystal's structure and ground state.", "The gap in r²SCAN is typically 20 to 30% too narrow, by our tests."], "values": {"static_permittivity": 9.36, "electronic_permittivity": 5.12, "ionic_permittivity": 4.24, "refractive_index": 2.26, "principal_refractive_indices": [2.262, 2.262, 2.262], "birefringence": 0.0, "reflectance_below_the_gap": 0.15, "electronic_polarisability_Å3_per_formula_unit": 12.3, "static_permittivity_tensor": [[9.36, 0, 0], [0, 9.36, 0], [0, 0, 9.36]], "electronic_permittivity_tensor": [[5.12, 0, 0], [0, 5.12, 0], [0, 0, 5.12]], "born_charges_e": [{"site": "Ga", "mean": 2.65, "tensor": [[2.72, 0, 0], [0, 2.61, 0], [0, 0, 2.61]]}, {"site": "Al", "mean": 2.57}, {"site": "N", "mean": -2.63, "tensor": [[-2.63, 0.05, 0.05], [0.05, -2.63, 0.05], [0.05, 0.05, -2.63]]}], "infrared_active_frequencies_cm-1": [242, 420, 572, 662], "permittivity_that_each_adds": [0.07, 0.32, 3.22, 0.63], "other_optical_frequencies_cm-1": [197, 607, 692, 712], "highest_polar_longitudinal_frequency_cm-1": 792}, "structure": {"cell": {"a": 4.466}, "sites": [["Ga", "3c", 0, 0.5, 0.5], ["Al", "1a", 0, 0, 0], ["N", "4e", 0.2447, 0.2447, 0.2447]], "relaxed_in": "r²SCAN", "starting_structure": "a calculated one from the Open Quantum Materials Database"}, "ground_state": {"method": "r²SCAN", "program": "dft", "energy_above_hull_meV_per_atom": 12, "magnetic_order": "none"}, "notes_on_the_results": {"notes": ["Of the 4.24 that the ions add to the mean permittivity, 3.22 comes from the vibration at 572 cm⁻¹ (kinetic energy 82% N) and 0.63 from that at 662 cm⁻¹ (76% N and 24% Al). The lowest vibration that adds 0.1 or more is at 420 cm⁻¹ (46% Ga, 40% Al and 14% N), and adds 0.32. The polar vibrations' mean frequency, weighted by what each adds and taken over inverse squares, is 564 cm⁻¹. That leaves out those under 420 cm⁻¹, which together add only 0.07.", "The lowest optical vibration's kinetic energy is 93% Ga, and the highest one's 100% N.", "The remaining notes are on the crystal's structure and ground state.", "Another structure of this formula, one from the Materials Project in space group Pm, lies 8 meV per atom below the crystal."]}, "run_times": {"this_property": ["r²SCAN DFPT Γ-point phonons, permittivity and Born charges with their ground state (8 atoms, 256 k-points, further k-points of its own for the field's response): 11 s on 16 vCPUs (AMD EPYC)."]}}